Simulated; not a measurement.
{"formula": "MgCrPd6", "space_group": "P4/mmm", "property": "surface energy and work function", "of": {"face": "(1 1 2)", "termination": "MgCrPd6, with MgCrPd6 at 2.26 Å beneath it as cut"}, "method": {"name": "r²SCAN on a slab", "program": "dft", "known_error": "In our r²SCAN tests on four faces of Fe and Ni, work functions were 0.25 to 1.0 eV too low, and Fe's mean surface energy matched measurement; other magnets' are untested."}, "notes": ["The slab was started in the crystal's magnetic order, and no other was tried at the face.", "The surface stress is rough: in our test on one face of a metal, it went from 0.8 to 1.9 N/m with the mesh and the thickness.", "The moments are sizes, for each element's outermost atoms, however deep those lie. Each is within a sphere whose radius is about 0.4 of its atom's shortest bond, so a change in that bond at the face changes the value by that alone.", "The slab is bare and stoichiometric. A learned potential (PET-OMat) chose its cut and starting positions, from which r²SCAN relaxed it. A reconstruction may have been missed, and no other thickness was tried.", "The remaining notes are on the crystal's structure and ground state.", "r²SCAN can give a metal moments that are too large, or that the real one lacks, and can choose the wrong order."], "values": {"surface_energy_J_per_m2": 1.48, "work_function_eV": 4.69, "tensile_surface_stress_averaged_over_directions_N_per_m": 1.7, "outer_atoms_move_out_from_slab_middle_A": {"Pd": -0.02, "Cr": -0.06, "Mg": 0.01}, "moment_within_spheres_of_topmost_atoms_μB": {"Cr": 3.62}, "their_moment_within_spheres_in_the_crystal_μB": {"Cr": 3.36}}, "structure": {"cell": {"a": 3.907, "c": 7.838}, "sites": [["Mg", "1a", 0, 0, 0], ["Cr", "1b", 0, 0, 0.5], ["Pd", "1c", 0.5, 0.5, 0], ["Pd", "1d", 0.5, 0.5, 0.5], ["Pd", "4i", 0, 0.5, 0.2542]], "relaxed_in": "r²SCAN", "starting_structure": "a calculated one from the Alexandria database", "slab": {"atoms": 80, "thickness_A": 11.3, "surface_cell": {"a": 5.52, "b": 19.18, "gamma": 90.0}}}, "ground_state": {"method": "r²SCAN", "program": "dft", "energy_above_hull_meV_per_atom": 0, "magnetic_order": "antiferromagnetic"}, "notes_on_the_results": {"notes": ["The cut breaks 22.7 Pd–Pd (2.74 to 2.79 Å), 11.3 Cr–Pd (2.74 to 2.76 Å) and 11.3 Mg–Pd (2.76 to 2.79 Å) bonds per nm², for the two new faces together."]}, "run_times": {"this_property": ["The learned potential PET-OMat, first guess at the structure, which DFT may not use (16 atoms): 12 s on 4 vCPUs (AMD EPYC).", "The learned potential PET-OMat, screening and relaxations of candidate slabs, 3 runs (at most 96 atoms): from 33 s (1 face) to 2.2 min (12 faces) on 16 vCPUs, summing to 3.4 min.", "r²SCAN relaxation in a fixed cell, 3 runs (spin-polarised, cell with vacuum): from 2.3 min (32 atoms, 49 k-points, 4 steps) to 4.2 min (80 atoms, 14 k-points, 4 steps) on 16 vCPUs (Intel Xeon), summing to 8.9 min.", "r²SCAN single point, 6 runs (spin-polarised): from 48 s (16 atoms, 900 k-points) to 4.3 min (16 atoms, 870 k-points) on 16 vCPUs, summing to 14 min.", "Together these used 6.9 vCPU-hours.", "These runs were for 3 cuts of its faces together."]}}